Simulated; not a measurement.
{"formula": "GdCuS2", "space_group": "P2_1/c", "property": "electric field gradients and quadrupole couplings", "method": {"name": "r²SCAN", "program": "dft", "known_error": "In our tests on 74 crystals, none a known magnet or with a U, 83 quadrupole couplings lay typically 10% from the measured ones, but small ones can be far off, and in four salts with nearly degenerate d orbitals Fe's Mössbauer splittings were mostly 1.6 to 3 times too large."}, "notes": ["The gradients are for atoms at rest. Vzz is the tensor's principal value of largest size. A coupling is the size of eQVzz/h, for the isotope's tabulated quadrupole moment Q (Stone, IAEA, INDC(NDS)-0833, 2021). A site's number counts its element's sites in the structure's order.", "Spin–orbit coupling is left out, which can move the gradients at and beside Gd. In our tests it moved some heavy elements' by next to nothing, and Bi's in Bi₂Se₃ by over half.", "The gradient at Gd is less sure than the known error says: in our tests on three metals, Gd's was 0.4 to 1.6 times the measured one.", "The gradients are those of the magnetic state, whose order, uneven filling of the orbitals or slight distortion can give a site a gradient or an asymmetry that the structure's symmetry forbids. Where it makes a site's atoms differ, the largest is given. An NQR line leaves out the hyperfine field of that order, which would split it.", "The remaining notes are on the crystal's structure and ground state.", "The gap in r²SCAN is typically 20 to 30% too narrow, by our tests.", "r²SCAN can choose the wrong magnetic order, or give one to a crystal that really has none."], "caution": "The crystal's structure or ground state is in some doubt; see the notes after the results.", "structure": {"cell": {"a": 6.417, "b": 7.047, "c": 6.761, "beta": 97.59}, "sites": [["Gd", "4e", 0.1924, 0.0505, 0.3019], ["Cu", "4e", 0.4188, 0.6579, 0.4464], ["S", "4e", 0.0789, 0.7268, 0.4975], ["S", "4e", 0.412, 0.1153, 0.7209]], "relaxed_in": "r²SCAN", "starting_structure": "a measured one from the Crystallography Open Database"}, "values": {"sites": {"Gd": {"Vzz_1e21_V_per_m2": -10.1, "asymmetry": 0.36, "isotope": "155Gd", "quadrupole_coupling_size_MHz": 310, "highest_NQR_line_MHz": 158}, "Cu": {"Vzz_1e21_V_per_m2": 1.43, "asymmetry": 0.46, "Vzz_axis": "at 86° to its shortest bond (to S)", "isotope": "63Cu", "quadrupole_coupling_size_MHz": 7.58, "highest_NQR_line_MHz": 3.92}, "S1": {"Vzz_1e21_V_per_m2": 4.57, "asymmetry": 0.76, "isotope": "33S", "quadrupole_coupling_size_MHz": 7.66, "highest_NQR_line_MHz": 4.18}, "S2": {"Vzz_1e21_V_per_m2": 7.81, "asymmetry": 0.25, "isotope": "33S", "quadrupole_coupling_size_MHz": 13.1, "highest_NQR_line_MHz": 6.62}}}, "ground_state": {"method": "r²SCAN", "program": "dft", "energy_above_hull_meV_per_atom": 0, "magnetic_order": "antiferromagnetic", "kind_of_order_is_decided_in_this_method": false}, "notes_on_the_results": {"notes": ["By Löwdin's projections, Cu's d orbitals hold 9.78 electrons, and dxy + dx²−y² − (dxz + dyz)/2 − dz² is −0.02, with z along the axis of Vzz. These counts move charge from anions to cations, so they compare only between sites with like neighbours, and to about 0.03 electron. A positive imbalance makes Vzz more positive, but uneven p orbitals, which aren't counted, often outweigh it.", "The remaining notes are on the crystal's structure and ground state.", "Learned potentials relaxed some other structures of this formula and put them higher, and DFT didn't calculate them, so one may still be lower.", "The magnetic order is undecided, since the lowest states are too close to rank with confidence.", "The gap depends on the order: in r²SCAN and on the same k-points, another state, with a net moment of 3.5 μB per formula unit, has a gap that is 0.09 eV narrower."]}, "run_times": {"this_property": ["r²SCAN single point with electric field gradients (16 atoms, 126 k-points, spin-polarised): 59 s on 16 vCPUs (AMD EPYC).", "r²SCAN single point (16 atoms, 126 k-points, spin-polarised): 2.7 min on 16 vCPUs (Intel Xeon).", "Together these used 59 vCPU-minutes."]}}